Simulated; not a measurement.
{"formula": "InAlAs2", "space_group": "P-4m2", "property": "point defect", "of": {"defect": "Si on Al's site"}, "method": {"name": "r²SCAN+rVV10 supercell at one k-point, searched from several starting structures in PBEsol, corrected for its size, and set against HSE06's band edges", "program": "VASP 6.6.1, with our DFT code for the band edges and the permittivity, and pydefect 0.10.1 for the correction", "known_error": "Twenty donors' levels were 0.15 eV from measured ones on average, but the seven deeper than 0.1 eV were 0.4 off and the worst 1.4; formation energies were 0.5 eV off for Schottky and Frenkel pairs, nearly all in halides, and a like calculation of neutral oxygen vacancies was 0.8 eV off."}, "notes": ["Charges from +1 to −1 were calculated, in a supercell of 48 atoms whose images lie 11.0 Å apart. There, at one mean-value k-point, away from Γ, VASP relaxed 13 defect structures with PBEsol, and then, with r²SCAN+rVV10, the best at each charge that the defect held. A relaxation stops, often at its first step in the second functional, once it is predicted to gain under 4 meV more in the first or 8 meV in the second, and that gain is counted. One that runs out of steps may have up to 50 meV left. The size correction (after Kumagai and Oba) uses a static permittivity of 12.1 to 12.3 by axis.", "Only the nearest neighbours are listed, so longer bonds may be left out.", "The remaining notes are on the crystal's structure and ground state.", "The gap in r²SCAN+rVV10 is typically 20 to 30% too narrow, by our tests."], "caution": "The crystal's structure or ground state is in some doubt; see the notes after the results.", "values": {"host_band_gap_eV": 1.53, "stable_charges": [1, 0], "transition_levels": [{"charges": "+1/0", "above_valence_band_eV": 1.52, "below_conduction_band_eV": 0.01, "kind": "shallow donor"}], "formation_energy_with_fermi_level_at_valence_band_top_eV": {"+1": -0.36, "0": 1.16, "-1": 3.14}, "formation_energy_with_fermi_level_in_mid_gap_eV": 0.41, "growth_for_these_energies": {"favours_the_defect": "most", "chemical_potentials_from_elements_at_0_K_eV": {"Si": 0.0, "Al": -0.99}, "in_equilibrium_with": ["the phases into which the crystal would decompose, in its place", "solid AlAs from the Materials Project", "solid SiAs (structure by analogy)"]}}, "structure": {"cell": {"a": 4.144, "c": 5.875}, "sites": [["In", "1a", 0, 0, 0], ["Al", "1c", 0.5, 0.5, 0.5], ["As", "2g", 0, 0.5, 0.2714]], "relaxed_in": "r²SCAN+rVV10", "starting_structure": "a calculated one, made by putting other elements into a structure from the Materials Project or the Crystallography Open Database and relaxing it with the learned potential PET-OMat"}, "ground_state": {"method": "r²SCAN+rVV10", "program": "our DFT code", "energy_above_hull_meV_per_atom": 12, "magnetic_order": "none"}, "notes_on_the_results": {"notes": ["Aligned by the mean electrostatic potential, HSE06's valence-band top lies 0.19 eV below r²SCAN+rVV10's, and its conduction-band bottom 0.11 eV above r²SCAN+rVV10's, whose gap is 1.24 eV with the supercell's settings. Unless it is said below, a deep level stays put while those edges move, so its depth changes by that edge's shift.", "The level (+1/0) is shallow: no deeper state of its electron was found by a search that began in PBEsol, and a hydrogen-like model with a calculated band mass of 0.11 free-electron masses binds it by under 0.01 eV. No negative state was found to be stable in the gap (though the crossing (+1/−1) lies only 0.22 eV inside the conduction band).", "At a charge of +1, it has 4 As at 2.40 Å, where Al had 4 As at 2.47 Å.", "At a charge of −1 it or the atoms near it can rearrange, but the best such structure that was found misses being stable by 0.45 eV where it comes nearest: it has 3 As at 2.41 to 2.45 Å, where Al had 4 As at 2.47 Å (of which 1 As is now 3.73 Å away), and lies 1.5 Å off the site.", "These energies put the crystal 12 meV per atom above its competing phases of other formulas, which is within the functional's error, so it is taken as level with them, which narrows the chemical potentials' range or fixes them.", "With the Fermi level less than 0.36 eV above the valence-band top its energy is below zero, so it would form until it had pushed the Fermi level back.", "The remaining notes are on the crystal's structure and ground state.", "Another structure of this formula, one from Alexandria in space group I-42d, lies 12 meV per atom below the crystal."]}, "run_times": {"this_property": ["Our DFT code, r²SCAN single point, 2 runs (4 atoms): 4 s (96 k-points) and 5 s (392 k-points) on 4 vCPUs (AMD EPYC).", "Our DFT code, r²SCAN single point with band energies, 3 runs (4 atoms): from 3 s (96 k-points, bands at 14 k-points) to 5 s (96 k-points, bands at 78 k-points) on 4 vCPUs (AMD EPYC), summing to 12 s.", "Our DFT code, HSE06 single point with band energies (4 atoms, 245 k-points, bands at 4 k-points): 38 s on 16 vCPUs (AMD EPYC).", "Our DFT code, r²SCAN DFPT Γ-point phonons, permittivity and Born charges with their ground state (4 atoms, 216 k-points, 1,000-point k-mesh for the density and further k-points of its own for the field's response): 79 s on 4 vCPUs (Intel Xeon 6975P-C).", "pydefect, finite-size charge corrections, 12 runs: 2 to 3 s each on 4 vCPUs (AMD EPYC), summing to 31 s.", "Its runs, timed or not, include those on the perfect crystal, and any on an element, but not those behind its hull of competing phases."]}}